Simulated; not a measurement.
{"formula": "TiO2", "space_group": "I4_1/amd", "property": "relaxed structure and ground state", "method": {"name": "revPBE+D3", "program": "dft", "in_general": "The crystal is relaxed with density functional theory in a plane-wave PAW code, using revPBE+D3, with spin. That is revPBE, a GGA functional, with the D3(BJ) correction for dispersion forces. DFT starts from a learned potential's guess (PET-MAD or PET-OMat) where that lies near the starting structure, and from the starting structure too where the guess goes far. A few collinear magnetic orders are tried wherever a moment survives, and the relaxation keeps the starting symmetry unless such an order lowers it. All this is at 0 K, for perfectly ordered crystals, without zero-point energy, spin–orbit coupling or a Hubbard U."}, "structure": {"origin_choice": 2, "cell": {"a": 3.795, "c": 9.502}, "sites": [["Ti", "4a", 0, 0.75, 0.125], ["O", "8e", 0, 0.25, 0.0845]], "relaxed_in": "revPBE+D3", "starting_structure": "a measured one from the Crystallography Open Database", "before_relaxation": {"space_group": "I4_1/amd", "origin_choice": 2, "cell": {"a": 3.785, "c": 9.52}, "sites": [["Ti", "4a", 0, 0.75, 0.125], ["O", "8e", 0, 0.25, 0.0852]]}}, "values": {"volume_Å3_per_atom": 11.41, "density_g_per_cm3": 3.88, "formation_energy_eV_per_atom": -2.919, "band_gap_eV": 2.09, "least_direct_gap_eV": 2.47, "magnetic_order": "none"}, "measured": ["Measured at 298 K: a = 3.785 Å and c = 9.520 Å (Rezaee et al., CrystEngComm, 2011; COD 7206075). The relaxed volume is 0.3% larger. In the measured cell, the relaxed fractional coordinates put every atom within 0.01 Å of its measured place."], "notes_on_the_results": {"notes": ["Relaxed TiO₂: space group I4_1/amd, 6 atoms in the primitive cell, 11.41 Å³ per atom, 3.88 g/cm³", "Neighbours: Ti has 6 O (4 at 1.94 and 2 at 1.99 Å) [TiO₆ octahedron, angles 79 to 101°]. O has 3 Ti (2 at 1.94 and 1 at 1.99 Å). The shortest Ti–Ti distance is 3.04 Å.", "Formation energy: −2.919 eV per atom, from ω-Ti (space group P6/mmm; revPBE+D3 puts this form 19 meV per atom lower than hcp Ti) and O₂ molecules.", "Magnetism: no moments survive from a start with parallel spins.", "Band gap (revPBE+D3): 2.09 eV, indirect, from a point near k = (0.44, 0.44, 0) to Γ. The least direct gap is 2.47 eV, at a point near k = (0, 0, 0.56). Here k is in the reciprocal axes of the conventional cell."]}, "run_times": {"this_calculation": ["revPBE+D3 single point, 2 runs (6 atoms): 3 s (147 k-points, spin-polarised) and 4 s (576 k-points) on 4 vCPUs (AMD EPYC).", "revPBE+D3 relaxation (6 atoms, 147 k-points, 5 steps): 5 s on 4 vCPUs (AMD EPYC).", "revPBE+D3 single point with band energies, 3 runs (6 atoms, 147 k-points): from 3 s (bands at 100 k-points) to 3 s (bands at 6 k-points) on 4 vCPUs (AMD EPYC), summing to 9 s.", "s-dftd3, D3 dispersion energies at several volumes (6 atoms): 1 s on 4 vCPUs (AMD EPYC).", "Together these used 88 vCPU-seconds."]}}